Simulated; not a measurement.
{"formula": "CdBr2", "space_group": "R-3m", "property": "dielectric response", "method": {"name": "r²SCAN perturbation theory for the field, and r²SCAN+rVV10 finite displacements for the vibrations, at 0 K", "program": "dft", "known_error": "In our tests against measurements, in r²SCAN, electronic permittivities of main-group and closed-shell compounds were typically 4% too high (65 crystals), and static ones under 20 were 4% off (85, mostly measured at room temperature)."}, "notes": ["The indices and the reflectance, at normal incidence, hold well below the gap and above the vibrations, and the polarisability is by Clausius and Mossotti's relation. A single permittivity is a mean over directions, and the single index and the reflectance follow from the mean electronic permittivity. The principal indices are listed lowest first, and the birefringence is their spread.", "Tensors have x along a and y in the plane of a and b, and a Born tensor is that of the atom at its site's listed position, with a row for each direction of the field.", "The listed frequencies are harmonic, at Γ and transverse, with each degenerate set given once. Stability away from Γ wasn't calculated.", "The remaining notes are on the crystal's structure and ground state.", "The gap of a halide in r²SCAN+rVV10 is typically 25 to 35% too narrow, by our tests."], "values": {"static_permittivity": 7.4, "electronic_permittivity": 3.83, "ionic_permittivity": 3.57, "refractive_index": 1.96, "principal_refractive_indices": [1.851, 2.009, 2.009], "birefringence": 0.158, "reflectance_below_the_gap": 0.105, "electronic_polarisability_Å3_per_formula_unit": 10.0, "static_permittivity_tensor": [[8.96, 0, 0], [0, 8.96, 0], [0, 0, 4.28]], "electronic_permittivity_tensor": [[4.04, 0, 0], [0, 4.04, 0], [0, 0, 3.43]], "born_charges_e": [{"site": "Cd", "mean": 2.35, "tensor": [[2.71, 0, 0], [0, 2.71, 0], [0, 0, 1.63]]}, {"site": "Br", "mean": -1.18, "tensor": [[-1.35, 0, 0], [0, -1.35, 0], [0, 0, -0.82]]}], "infrared_active_frequencies_cm-1": [113, 164], "permittivity_that_each_adds": [3.28, 0.29], "other_optical_frequencies_cm-1": [81, 149], "highest_polar_longitudinal_frequency_cm-1": 183}, "measured": ["Measured: refractive index 1.866 (at 589 nm, least principal value).", "Measured: refractive index 2.027 (at 589 nm, middle principal value).", "Measured: static permittivity 8.6 (C19).", "Measured: static permittivity 8.6 (C19, low frequency).", "Measured: static permittivity 8.6 (293 K, at 500 kHz)."], "structure": {"cell": {"a": 3.981, "c": 18.869}, "sites": [["Cd", "3a", 0, 0, 0], ["Br", "6c", 0, 0, 0.2503]], "relaxed_in": "r²SCAN+rVV10", "starting_structure": "a calculated one from the Materials Project"}, "ground_state": {"method": "r²SCAN+rVV10", "program": "dft", "energy_above_hull_meV_per_atom": 0, "magnetic_order": "none"}, "notes_on_the_results": {"notes": ["Of the 3.57 that the ions add to the mean permittivity, 3.28 comes from the vibration at 113 cm⁻¹ (kinetic energy 59% Cd and 41% Br). The polar vibrations' mean frequency, weighted by what each adds and taken over inverse squares, is 116 cm⁻¹.", "The lowest optical vibration's kinetic energy is 100% Br, and the highest one's 59% Cd and 41% Br.", "The structure's symmetry forbids piezoelectricity."]}, "run_times": {"this_property": ["r²SCAN+rVV10 finite-difference Γ-point phonons with their ground state (3 atoms, 108 k-points): 10 s on 4 vCPUs (Intel Xeon).", "r²SCAN DFPT permittivity and Born charges with their ground state (3 atoms, 108 k-points, further k-points of its own for the field's response): 12 s on 4 vCPUs (Intel Xeon).", "Together these used 88 vCPU-seconds."]}}